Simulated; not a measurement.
{"formula": "ZrC", "space_group": "Fm-3m", "property": "a calculation that gave no result", "of": {"calculation": "a search for hops corrected by DFT", "settings": {"ion": "C", "by": "interstitial", "directions": 1}}, "method": {"name": "a search for hops corrected by DFT, for the crystal as relaxed in r²SCAN", "program": "UPET 0.3.1, and the DFT code"}, "structure": {"cell": {"a": 4.711}, "sites": [["Zr", "4a", 0, 0, 0], ["C", "4b", 0.5, 0.5, 0.5]], "relaxed_in": "r²SCAN", "starting_structure": "a measured one from the Crystallography Open Database"}, "ground_state": {"method": "r²SCAN", "program": "dft", "energy_above_hull_meV_per_atom": 0, "magnetic_order": "none"}, "notes_on_the_results": {"notes": ["No barrier is given for interstitial C, since DFT didn't settle the saddle in 10 steps from the learned potential's structure. The search ran in the learned potential PET-MAD, in a supercell of 54 atoms that repeats every 10.0 Å, with the crystal's lattice held. The interstitial is neutral, since the crystal is a metal. As the potential relaxes it in this supercell, without DFT, the interstitial can rest in several forms. Form A is at (0.09, 0.25, 0.25), with 2 Zr at 2.09 Å and 2 C at 1.44 Å. Form B, which is 0.10 eV higher, is at (0.37, 0.50, 0.50), with 1 Zr at 2.02 Å and 1 C at 1.26 Å. Energies are counted from the interstitial's lowest form, and the potential's values, in the same supercell, are in brackets. Those, and the lengths of the hops, come from structures that the potential relaxed and DFT didn't. The interstitial's hop calculated in r²SCAN is one from form A to form A, of 1.04 Å along ⟨110⟩, with its saddle at 6.05 eV (0.36). DFT's steps broke off before they had settled the saddle at 6.05 eV, so that energy is only the last step's, and is no result. The potential's own energies, on structures that it relaxed and DFT didn't, give 0.36 eV in this supercell. Taken as they stand, DFT's give a path in all three directions at 6.05 eV. That figure comes from a run that broke down, so it is no result. The path also needs 1 other kind of hop, with a lower saddle, which only the potential calculated. In the supercell the potential has 0.36 eV for the saddle that limits its own easiest path, and on the same structures, with no atom moved, a second potential, PET-OMat, has 0.34 eV."]}, "run_times": {"this_calculation": ["The learned potential PET-MAD, relaxations and nudged elastic bands for an interstitial's hops (55 atoms, at least 3 paths, minima and saddles relaxed again with 325 atoms): 4.9 min on 16 vCPUs (AMD EPYC).", "The learned potential PET-MAD, finite-difference Hessian to precondition DFT's steps, 2 runs (55 atoms): 33 to 37 s each on 4 vCPUs (Intel Xeon).", "r²SCAN single point, 13 runs (55 atoms, 5×5×5 k-mesh): 36 s to 2.9 min each on 16 vCPUs (AMD EPYC), summing to 20 min.", "Together these used 6.7 vCPU-hours."]}}